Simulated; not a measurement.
{"formula": "SrIr4B4", "space_group": "P4_2/n", "property": "surface energy and work function", "of": {"face": "(1 1 0)", "termination": "half a plane of Sr, with B at 0.66 Å beneath it as cut"}, "method": {"name": "r²SCAN on a slab", "program": "dft", "known_error": "In our r²SCAN tests, work functions were 0.2 eV too low on average and up to 0.7 (37 faces of 16 crystals), and five elements' mean surface energies within 21% of measurement; compounds' are untested."}, "notes": ["The surface stress is rough: in our test on one face of a metal, it went from 0.8 to 1.9 N/m with the mesh and the thickness.", "The cut leaves half of one plane on each side, and a face that ends in a whole plane can have very different values.", "The cut breaks 18.6 Sr–B (2.92 to 3.16 Å), 18.6 Sr–Ir (3.20 to 3.25 Å), 9.3 Ir–B (2.11 Å), 4.6 B–B (1.88 Å) and 4.6 Ir–Ir (2.84 Å) bonds per nm², besides 9.3 Sr–B (3.44 Å) contacts, for the two new faces together.", "The slab is bare and stoichiometric. A learned potential (PET-OMat) chose its cut and starting positions, from which r²SCAN relaxed it. A reconstruction may have been missed, and no other thickness was tried.", "The values leave out spin–orbit coupling."], "structure": {"origin_choice": 2, "cell": {"a": 7.701, "c": 3.95}, "sites": [["Sr", "2a", 0.25, 0.25, 0.25], ["Ir", "8g", 0.0958, 0.6391, 0.146], ["B", "8g", 0.0291, 0.9077, 0.145]], "relaxed_in": "r²SCAN", "starting_structure": "a calculated one from the Alexandria database", "slab": {"atoms": 72, "thickness_A": 10.9, "surface_cell": {"a": 7.9, "b": 10.89, "gamma": 90.0}}}, "values": {"surface_energy_J_per_m2": 1.58, "work_function_eV": 2.59, "tensile_surface_stress_averaged_over_directions_N_per_m": 2.3, "outer_atoms_move_out_from_slab_middle_A": {"Sr": 0.0}}, "ground_state": {"method": "r²SCAN", "program": "dft", "energy_above_hull_meV_per_atom": 0, "magnetic_order": "none"}, "run_times": {"this_property": ["The learned potential PET-OMat, first guess at the structure, which DFT may not use (18 atoms): 8 s on 4 vCPUs (AMD EPYC).", "The learned potential PET-OMat, screening and relaxations of candidate slabs, 3 runs (at most 112 atoms): from 70 s (1 face) to 5.4 min (13 faces) on 16 vCPUs, summing to 7.9 min.", "r²SCAN relaxation in a fixed cell, 3 runs (cell with vacuum): from 2.2 min (72 atoms, 25 k-points, 6 steps) to 3.3 min (90 atoms, 20 k-points, 7 steps) on 16 vCPUs (AMD EPYC), summing to 8.1 min.", "r²SCAN single point, 4 runs: from 31 s (18 atoms, 1,134 k-points) to 2.6 min (72 atoms, 56 k-points, cell with vacuum) on 16 vCPUs (AMD EPYC), summing to 7.3 min.", "r²SCAN single point, 3 runs: from 2.4 min (18 atoms, 1,008 k-points) to 3.3 min (36 atoms, 504 k-points) on 4 vCPUs (Intel Xeon), summing to 8.3 min.", "r²SCAN relaxation in a fixed cell (72 atoms, 20 k-points, cell with vacuum, 7 steps): 2.6 min on 16 vCPUs (Intel Xeon).", "r²SCAN single point (72 atoms, 35 k-points, cell with vacuum): 1.9 min on 16 vCPUs (Intel Xeon).", "Together these used 8.0 vCPU-hours.", "These runs were for 4 cuts of its faces together."]}}